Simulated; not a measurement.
{"material": "amorphous As₂₈S₅₁Se₂₁", "family": "infrared chalcogenide glasses", "design": {"base": "S", "second": "Se", "second_percent": 21, "third": "As", "third_percent": 28, "fourth": null, "fourth_percent": 0}, "nominal_atomic_percent": {"As": 28.0, "S": 51.0, "Se": 21.0}, "method": "One cell of this glass, which learned potentials quenched from the melt and DFT then relaxed. One cell's values scatter about the glass's. The melts were cooled under a load, which was chosen to bring six trial glasses near their measured densities. So fast a quench leaves more disorder than a real glass has, and the composition may really crystallise or unmix. VASP then calculated the cells in r²SCAN+rVV10 at one k-point, without spin. A cell counts as relaxed if no force is over 0.15 eV/Å. A learned potential proposes how the ions follow a strain or a field, and directions in which it slides are pinned. That can leave one cell's modulus a fifth too high. The moduli are Voigt's averages, an upper bound. Neighbours are counted within 0.4 Å of the sum of their covalent radii but not across four-membered rings, and their means are over the atoms. The mean bond length averages each kind of bond's median. The formation energy is from the elements' crystals and molecules, whose runs had their own cutoff and k-meshes, with no correction. The electrons' responses are plain r²SCAN's. The spectrum is of independent electrons on a finer mesh, with the empty bands raised by HSE06's shift. Tauc's line is fitted where α is 100,000 to 400,000 per cm. The index is at 1550 nm, from that spectrum alone. The index leaves out the defects' absorption, below the Tauc gap or under 0.25 eV in r²SCAN. A nearly gapless cell's index can be a fifth from the others'.", "check_against_measurements": {"summary": "Against measurements on chalcogenide films and glasses, this method's mean error, and its root-mean-square error in a change, were: density 3% low and 4% (32 cases, and 1 with no value); Young's modulus 14% low and 20% (32 cases); index 7% high and 11% (18 cases); dielectric constant κ 4% high and 24% (8 cases, and 2 with no value); Tauc gap 22% low and 29% (27 cases). Over amorphous materials of all sorts, they were 1% high and 2% for 50 bond lengths, and 1% high and 13% for 53 coordination numbers. Between like materials the Tauc gap did no better than predicting no change. There were too few cases to judge dielectric constant κ. No formation energy or thermal conductivity was compared.", "properties": {"density": {"bar": "met", "least_change_taken_as_resolved": "10%"}, "Young's modulus": {"bar": "missed, with an error in a change of 20%, against a bar of 13% and 44% for predicting no change", "least_change_taken_as_resolved": "22%"}, "refractive index": {"bar": "missed, with an error in a change of 11%, against a bar of 3.5% and 22% for predicting no change", "least_change_taken_as_resolved": "13%"}, "mean bond length": {"bar": "missed, with an error in a change of 2.7% among films, against a bar of 2% and 22% for predicting no change", "least_change_taken_as_resolved": "4%"}, "mean coordination number": {"bar": "missed, with an error in a change of 13% (15% among films), against a bar of 10% and 69% for predicting no change", "least_change_taken_as_resolved": "17%"}}, "failed": {"Tauc gap, between like materials": "an error in a change of 29%, against a bar of 9% and 24% for predicting no change"}}, "atoms_in_the_cell": {"As": 28, "S": 51, "Se": 21}, "density_g_per_cm3": 3.228, "youngs_modulus_gpa": 11.448, "mean_coordination": 2.28, "mean_bond_length_angstrom": 2.274, "formation_energy_ev_per_atom": -0.012, "static_dielectric_constant": 7.707, "refractive_index": 2.452, "tauc_gap_ev": 1.91, "bulk_modulus_gpa": 11.063, "shear_modulus_gpa": 4.312, "electronic_dielectric_constant": 5.949, "hse06_gap_between_levels_at_gamma_ev": 2.29, "failures": [], "structure_from_the_learned_potential": {"cubic_cell_side_angstrom": 13.939, "positions_angstrom": {"As": [[2.374, 13.26, 2.36], [8.25, 9.153, 2.209], [7.115, 8.303, 10.727], [8.986, 13.085, 4.017], [8.419, 1.645, 2.081], [5.392, 4.479, 7.263], [0.783, 11.118, 4.622], [7.978, 12.12, 8.169], [0.337, 7.294, 11.65], [10.954, 10.577, 5.907], [6.191, 0.86, 8.465], [0.645, 7.284, 8.381], [1.098, 11.965, 9.306], [6.758, 8.517, 7.188], [3.356, 8.893, 8.206], [5.142, 3.636, 2.852], [4.515, 10.694, 11.357], [11.861, 0.331, 4.782], [10.794, 10.392, 0.257], [11.34, 7.254, 7.43], [13.202, 7.609, 0.907], [12.969, 11.44, 11.838], [2.334, 0.31, 7.408], [11.706, 3.148, 10.207], [11.52, 7.191, 4.129], [1.997, 3.197, 6.589], [7.676, 5.38, 2.301], [2.55, 8.503, 3.761]], "S": [[3.952, 7.941, 2.059], [4.63, 8.095, 6.518], [9.691, 9.719, 12.227], [6.392, 5.012, 4.153], [6.348, 9.899, 3.275], [11.225, 11.183, 9.993], [7.014, 6.991, 8.885], [2.267, 5.436, 6.19], [1.377, 8.934, 7.022], [2.723, 6.93, 9.2], [11.664, 9.444, 4.025], [9.225, 3.721, 2.356], [7.406, 3.421, 6.895], [6.069, 4.493, 0.973], [9.471, 11.429, 11.189], [6.796, 13.423, 6.757], [7.057, 8.213, 0.509], [2.401, 5.325, 4.135], [11.33, 12.652, 8.726], [9.35, 6.934, 4.827], [2.407, 1.224, 13.488], [7.346, 6.321, 11.96], [6.115, 11.273, 12.907], [13.309, 4.512, 12.856], [12.815, 3.87, 7.125], [1.752, 3.595, 8.872], [0.488, 13.069, 3.608], [8.468, 6.939, 13.528], [3.011, 11.307, 5.426], [1.257, 9.998, 2.689], [2.771, 1.514, 2.864], [11.654, 12.334, 13.427], [13.828, 8.743, 10.003], [7.944, 2.301, 8.512], [11.107, 12.737, 3.3], [12.369, 7.817, 12.782], [10.164, 9.168, 7.528], [4.815, 9.787, 1.925], [13.229, 3.264, 3.892], [9.699, 5.916, 6.587], [4.214, 2.718, 6.416], [9.744, 0.624, 5.567], [11.941, 4.096, 5.301], [12.093, 1.799, 3.041], [8.014, 1.351, 13.737], [4.926, 8.485, 11.391], [3.387, 2.777, 9.761], [10.518, 1.537, 11.22], [0.481, 12.988, 7.353], [11.495, 3.856, 13.596], [1.099, 6.755, 3.477]], "Se": [[6.27, 10.411, 8.597], [8.832, 11.329, 1.264], [2.407, 10.571, 12.661], [3.526, 13.4, 5.452], [12.107, 1.983, 8.112], [7.142, 13.356, 10.113], [2.013, 8.315, 13.127], [2.02, 2.709, 1.119], [6.281, 1.492, 3.077], [5.352, 12.886, 0.241], [0.404, 5.446, 0.62], [8.668, 10.975, 5.281], [5.074, 4.183, 9.677], [11.49, 1.692, 13.246], [11.074, 6.788, 1.802], [5.898, 1.096, 13.332], [11.037, 6.644, 9.774], [1.11, 13.577, 0.319], [13.901, 13.411, 10.927], [9.847, 4.626, 9.74], [3.291, 12.995, 9.223]]}}, "structure_relaxed_by_dft": {"cubic_cell_side_angstrom": 14.05, "positions_angstrom": {"As": [[2.558, 13.424, 2.167], [8.219, 9.29, 2.237], [7.123, 8.387, 10.782], [9.119, 13.001, 4.095], [8.536, 1.62, 2.359], [5.669, 4.645, 7.187], [0.806, 11.487, 4.572], [8.149, 12.046, 8.032], [0.379, 7.46, 11.808], [11.168, 10.455, 5.984], [6.124, 0.538, 8.151], [0.557, 7.544, 8.582], [0.622, 12.234, 9.159], [6.757, 8.525, 7.198], [3.332, 8.973, 8.293], [5.297, 3.745, 3.012], [4.523, 10.782, 11.501], [12.051, 0.112, 4.763], [10.771, 10.651, 0.22], [11.287, 7.144, 7.482], [13.281, 7.786, 0.977], [13.021, 11.703, 12.077], [2.485, 0.345, 7.576], [11.562, 3.243, 10.299], [11.525, 6.99, 4.021], [2.211, 3.266, 6.656], [7.866, 5.419, 2.298], [2.448, 8.658, 3.85]], "S": [[3.916, 8.104, 2.184], [4.605, 8.153, 6.603], [9.66, 9.853, 12.307], [6.554, 5.228, 4.185], [6.354, 10.019, 3.368], [11.427, 11.053, 10.123], [7.087, 7.056, 8.945], [2.287, 5.524, 6.294], [1.352, 9.07, 7.105], [2.638, 6.982, 9.229], [12.283, 9.085, 4.58], [9.348, 3.733, 2.492], [7.552, 3.34, 6.841], [6.201, 4.462, 1.073], [9.573, 11.457, 11.118], [6.976, 13.241, 6.502], [6.95, 8.244, 0.66], [2.386, 5.436, 4.22], [11.658, 12.378, 8.701], [9.386, 7.093, 4.824], [2.203, 1.401, 13.327], [7.319, 6.447, 12.077], [6.196, 11.313, 13.008], [13.213, 4.723, 13.031], [13.186, 3.572, 7.424], [2.043, 3.505, 8.977], [0.632, 13.372, 3.403], [8.385, 7.08, 13.67], [3.006, 11.538, 5.407], [1.231, 10.175, 2.735], [3.013, 1.567, 2.408], [11.461, 12.625, 13.425], [0.165, 9.077, 10.281], [7.759, 2.101, 8.426], [11.203, 12.734, 3.214], [12.547, 8.117, 12.942], [10.327, 9.151, 7.668], [4.779, 9.945, 2.057], [13.445, 3.102, 4.141], [9.576, 5.926, 6.498], [4.436, 2.881, 6.405], [10.008, 0.262, 5.749], [12.455, 4.172, 5.62], [12.075, 1.869, 3.283], [8.139, 1.267, 0.066], [4.909, 8.564, 11.368], [3.818, 2.804, 9.68], [10.413, 1.688, 11.457], [0.398, 13.536, 7.328], [11.461, 3.96, 13.838], [1.055, 6.844, 3.581]], "Se": [[6.374, 10.465, 8.559], [8.766, 11.496, 1.253], [2.514, 10.512, 12.969], [3.544, 13.634, 5.522], [12.012, 1.903, 8.336], [7.187, 13.33, 9.906], [2.13, 8.253, 13.348], [1.643, 2.611, 1.005], [6.413, 1.586, 3.386], [5.409, 12.906, 0.252], [0.262, 5.552, 0.688], [8.901, 10.791, 5.183], [5.252, 4.481, 9.592], [11.578, 1.826, 13.368], [11.009, 7.215, 1.681], [6.044, 1.035, 13.604], [10.859, 6.678, 9.836], [1.415, 13.532, 14.044], [13.793, 13.653, 11.011], [9.692, 4.661, 9.713], [3.04, 12.767, 9.238]]}}, "run_times": ["melt and quench on a learned NEP in LAMMPS, and an anneal on PET-MAD-S 1.6, 6 runs (100 atoms): 745 to 1,797 s each on 4 vCPUs (AMD EPYC, Intel Xeon).", "r²SCAN+rVV10 relaxation in VASP, 6 runs (100 atoms): 344 to 1,514 s each on 16 vCPUs (AMD EPYC, Intel Xeon).", "r²SCAN response to a field in VASP, 4 runs (100 atoms): 1,108 to 1,727 s each on 16 vCPUs (AMD EPYC, Intel Xeon).", "r²SCAN+rVV10 force constants in VASP, 4 runs (100 atoms): 420 to 669 s each on 16 vCPUs (AMD EPYC, Intel Xeon).", "r²SCAN+rVV10 elastic constants in VASP, 6 runs (100 atoms): 699 to 1,729 s each on 16 vCPUs (AMD EPYC, Intel Xeon).", "HSE06 levels in VASP, 4 runs (100 atoms): 163 to 240 s each on 16 vCPUs (AMD EPYC, Intel Xeon).", "r²SCAN optical spectrum in VASP, 4 runs (100 atoms): 508 to 1,405 s each on 16 vCPUs (AMD EPYC, Intel Xeon)."]}